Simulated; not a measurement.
{"formula": "C15H11NO", "space_group": "P-1", "property": "band gap", "method": {"name": "HSE06, without phonons or spin–orbit coupling, but for the values that name the coupling", "program": "dft", "known_error": ""}, "notes": ["HSE06's band edges were sought on its k-mesh, at points where the ground state's bands lie at or near their edges, and where its own levels pointed to a narrower gap. So a place that symmetry doesn't fix is usually taken from those bands, and is only rough.", "Coordinates of k are in the reciprocal axes of the conventional cell."], "values": {"band_gap_eV": 3.33, "gap_type": "indirect", "valence_top_at": "zone-boundary point k = (0, 0, 0.5)", "conduction_bottom_at": "zone-boundary point k = (0.5, 0, −0.5)", "least_direct_gap_eV": 3.53, "least_direct_gap_at": "near k = (0, 0.19, 0.37)", "band_gap_with_spin_orbit_eV": 3.33}, "structure": {"cell": {"a": 3.728, "b": 11.786, "c": 12.173, "alpha": 106.4, "beta": 94.36, "gamma": 92.33}, "sites": [["C", "2i", 0.0279, 0.175, 0.2979], ["C", "2i", 0.029, 0.7063, 0.6883], ["C", "2i", 0.0524, 0.9079, 0.8089], ["C", "2i", 0.17, 0.6691, 0.7811], ["C", "2i", 0.1935, 0.8714, 0.9014], ["C", "2i", 0.2323, 0.3912, 0.8668], ["C", "2i", 0.2324, 0.5439, 0.7676], ["C", "2i", 0.2539, 0.7531, 0.888], ["C", "2i", 0.3529, 0.4694, 0.672], ["C", "2i", 0.3684, 0.3116, 0.7667], ["C", "2i", 0.3804, 0.8431, 0.4251], ["C", "2i", 0.4242, 0.351, 0.6693], ["C", "2i", 0.4379, 0.1959, 0.7668], ["C", "2i", 0.4463, 0.7292, 0.4264], ["C", "2i", 0.4391, 0.8813, 0.3284], ["H", "2i", 0.0444, 0.3586, 0.3943], ["H", "2i", 0.0028, 1.0003, 0.82], ["H", "2i", 0.0605, 0.5571, 0.9298], ["H", "2i", 0.1414, 0.1483, 0.3707], ["H", "2i", 0.258, 0.9355, 0.9849], ["H", "2i", 0.2784, 0.9036, 0.4993], ["H", "2i", 0.3735, 0.7258, 0.9596], ["H", "2i", 0.3916, 0.1695, 0.8432], ["H", "2i", 0.4101, 0.5025, 0.6003], ["H", "2i", 0.3978, 0.7003, 0.5013], ["H", "2i", 0.387, 0.971, 0.3283], ["O", "2i", 0.1675, 0.3622, 0.9542], ["N", "2i", 0.1727, 0.503, 0.86]], "relaxed_in": "r²SCAN+rVV10", "starting_structure": "a measured one from the Crystallography Open Database"}, "ground_state": {"method": "r²SCAN+rVV10", "program": "dft", "energy_above_hull_meV_per_atom": 154, "band_gap_eV": 2.7, "magnetic_order": "none"}, "notes_on_the_results": {"notes": ["Spin–orbit coupling doesn't change the gap in r²SCAN on this structure, and so is taken not to change HSE06's.", "The remaining notes are on the crystal's structure and ground state.", "Its volume ends 7% smaller than in the measured structure from which it began. The calculation leaves out thermal and zero-point expansion."]}, "run_times": {"this_property": ["HSE06 single point with band energies (56 atoms, 20 k-points, bands at 6 k-points): 49 s on 32 vCPUs (Intel Xeon).", "r²SCAN single point, 2 runs (56 atoms): 9 s (20 k-points) and 21 s (90 k-points) on 16 vCPUs (Intel Xeon).", "r²SCAN single point with band energies, 3 runs (56 atoms, 20 k-points): from 20 s (bands at 30 k-points) to 50 s (bands at 105 k-points) on 16 vCPUs (Intel Xeon), summing to 91 s.", "r²SCAN+SOC single point with band energies (56 atoms, 20 k-points, with a search for the band edges over many further k-points): 34 s on 16 vCPUs (Intel Xeon).", "Together these used 67 vCPU-minutes.", "Of these, the runs added for a study of the band edges with spin–orbit coupling (methods run: r²SCAN, r²SCAN+SOC) used 41 vCPU-minutes.", "A calculation may also rest on runs that weren't added for it."]}}